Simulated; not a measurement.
{"formula": "YPTeSe3", "space_group": "P-1", "property": "one free layer's structure and bands, and the energy to peel it off the crystal", "method": {"name": "r²SCAN+rVV10, with HSE06 for the gap that is marked so", "program": "dft", "known_error": "In our tests its exfoliation energies lay within the wide scatter of measurements for three crystals and 35% under the one measurement for a fourth, the gaps of 11 monolayers were on average a fifth narrower than tunnelling spectra give on a substrate (which itself narrows them), and the ionisation energies of three dichalcogenides were within 0.15 eV of the usual values on a substrate, so that with the narrow gaps their affinities came out 0.4 to 0.6 eV too large, while wide-gap BN's ionisation energy was 1.5 eV too small. Those tests were all without HSE06."}, "notes": ["The layer's other figures leave out spin–orbit coupling.", "The shortest contact between the crystal's layers is Se–Se.", "The layer was relaxed with about 14 Å of vacuum between its images, keeping its symmetry, and wasn't tested for distortions or unstable vibrations. Its cell is converged to about 0.3% by its stress, with any steps made between relaxations in fixed cells.", "The space group and the ground state are the bulk crystal's, as are the sizes of the errors in the later notes, though their warnings about the method hold for the layer too.", "The remaining notes are on the crystal's structure and ground state.", "Without spin–orbit coupling, a narrow gap in r²SCAN+rVV10 of a compound of Sb, Te, Hg or Tl can be too wide as well as too narrow."], "caution": "Some of these results are doubtful; see the notes after them.", "structure": {"free_layer": {"layer_group_in_its_standard_setting": "p-1", "cell": {"a": 6.712, "b": 6.842, "gamma": 91.03}, "columns": ["element", "x", "y", "height_Å"], "atoms": [["Y", 0.2004, 0.7588, -0.467], ["Y", 0.7996, 0.2412, 0.467], ["P", 0.7098, 0.7478, -1.543], ["P", 0.2902, 0.2522, 1.543], ["Te", 0.3758, 0.2435, -0.848], ["Te", 0.6242, 0.7565, 0.848], ["Se", 0.4486, 0.7448, -2.809], ["Se", 0.9168, 0.0011, -1.881], ["Se", 0.9143, 0.4986, -1.841], ["Se", 0.0857, 0.5014, 1.841], ["Se", 0.0832, 0.9989, 1.881], ["Se", 0.5514, 0.2552, 2.809]], "relaxed_in": "r²SCAN+rVV10"}, "bulk_crystal": {"cell": {"a": 6.779, "b": 6.881, "c": 7.113, "alpha": 88.6, "beta": 86.75, "gamma": 87.97}, "sites": [["Y", "2i", 0.1996, 0.2322, 0.068], ["P", "2i", 0.3016, 0.7512, 0.7922], ["Te", "2i", 0.3738, 0.7588, 0.1279], ["Se", "2i", 0.0984, 0.0066, 0.7401], ["Se", "2i", 0.1019, 0.5073, 0.7487], ["Se", "2i", 0.4318, 0.2539, 0.3919]], "relaxed_in": "r²SCAN+rVV10", "starting_structure": "a calculated one from the Open Quantum Materials Database"}}, "values": {"exfoliation_energy_meV_per_Å2": 17.4, "exfoliation_energy_meV_per_atom": 67, "layer_band_gap_eV": 1.14, "layer_gap_is_direct": true, "layer_valence_top_at": "Γ", "layer_conduction_bottom_at": "Γ", "layer_band_gap_hse06_eV": 1.6, "layer_band_gap_with_spin_orbit_eV": 1.1, "layer_ionisation_energy_eV": 5.65, "layer_electron_affinity_eV": 4.51, "layer_magnetic_order": "none", "layer_thickness_between_outermost_nuclei_Å": 5.62, "layer_strain_when_freed_percent": {"least": -1.6, "greatest": 0.1}, "layer_spacing_in_the_crystal_Å": 7.1, "shortest_contact_between_layers_Å": 3.68}, "ground_state": {"method": "r²SCAN+rVV10", "program": "dft", "energy_above_hull_meV_per_atom": 74, "magnetic_order": "none"}, "notes_on_the_results": {"notes": ["Where the edges lie is less sure than the gap, since other valleys may come close.", "In HSE06, by the DFT code, at the same positions and without spin–orbit coupling, the layer's gap is 1.60 eV, direct or nearly so. The crystal's gap in HSE06 is 1.24 eV.", "In the DFT code's r²SCAN+rVV10, the layer's gap is 1.10 eV with spin–orbit coupling and 1.14 eV without."]}, "run_times": {"this_property": ["r²SCAN+rVV10 single point, 14 runs (12 atoms): from 9 s (25 k-points, cell with vacuum) to 21 s (150 k-points) on 16 vCPUs (AMD EPYC), summing to 3.2 min.", "r²SCAN+rVV10 single point, 2 runs (12 atoms, cell with vacuum): 15 s (9 k-points) and 20 s (16 k-points) on 4 vCPUs (AMD EPYC).", "r²SCAN+rVV10 relaxation in a fixed cell, 5 runs (12 atoms, 25 k-points, cell with vacuum): from 13 s (5 steps) to 21 s (7 steps) on 16 vCPUs, summing to 87 s.", "r²SCAN+rVV10 single point with band energies, 4 runs (12 atoms, cell with vacuum): from 12 s (16 k-points, bands at 14 k-points) to 22 s (12 k-points, bands at 60 k-points) on 16 vCPUs (AMD EPYC), summing to 69 s.", "HSE06 single point with band energies, 2 runs (12 atoms, bands at 3 k-points): 16 s (9 k-points, cell with vacuum) and 24 s (48 k-points) on 32 vCPUs (AMD EPYC).", "r²SCAN+rVV10+SOC single point with band energies (12 atoms, 9 k-points, bands at 13 k-points, cell with vacuum): 25 s on 16 vCPUs (AMD EPYC).", "Together these used 2.1 vCPU-hours."]}}